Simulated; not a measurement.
{"material": "amorphous Sb₃₄As₂₀Se₄₆", "family": "selector and phase-change alloys", "design": {"base": "Se", "second": "Sb", "second_percent": 34, "third": "As", "third_percent": 20, "fourth": null, "fourth_percent": 0}, "nominal_atomic_percent": {"As": 20.0, "Sb": 34.0, "Se": 46.0}, "method": "One cell of this glass, which learned potentials quenched from the melt and DFT then relaxed. One cell's values scatter about the glass's. The melts were cooled under a load, which was chosen to bring six trial glasses near their measured densities. So fast a quench leaves more disorder than a real glass has, and the composition may really crystallise or unmix. VASP then calculated the cells in r²SCAN+rVV10 at one k-point, without spin. A learned potential proposes how the ions follow a strain or a field, and directions in which it slides are pinned. That can leave one cell's modulus a fifth too high. The moduli are Voigt's averages, an upper bound. Neighbours are counted within 0.4 Å of the sum of their covalent radii but not across four-membered rings, and their means are over the atoms. The mean bond length averages each kind of bond's median. The formation energy is from the elements' crystals and molecules, with no correction. The electrons' responses are plain r²SCAN's. The spectrum is of independent electrons on a finer mesh, with the empty bands raised by HSE06's shift. Tauc's line is fitted where α is 100,000 to 400,000 per cm. The index is at 1550 nm, from that spectrum alone. The index leaves out the defects' absorption, below the Tauc gap or under 0.25 eV in r²SCAN. A nearly gapless cell's index can be a fifth from the others'.", "check_against_measurements": {"summary": "Against measurements on chalcogenide films and glasses, this method's mean error, and its root-mean-square error in a change, were: density 3% low and 4% (32 cases, and 1 with no value); Young's modulus 14% low and 20% (32 cases); index 7% high and 11% (18 cases); dielectric constant κ 4% high and 24% (8 cases, and 2 with no value); Tauc gap 22% low and 29% (27 cases). Over amorphous materials of all sorts, they were 1% high and 2% for 50 bond lengths, and 1% high and 13% for 53 coordination numbers. Between like materials the Tauc gap did no better than predicting no change. There were too few cases to judge dielectric constant κ. No formation energy or thermal conductivity was compared.", "properties": {"density": {"bar": "met", "least_change_taken_as_resolved": "10%"}, "Young's modulus": {"bar": "missed, with an error in a change of 20%, against a bar of 13% and 44% for predicting no change", "least_change_taken_as_resolved": "22%"}, "refractive index": {"bar": "missed, with an error in a change of 11%, against a bar of 3.5% and 22% for predicting no change", "least_change_taken_as_resolved": "13%"}, "mean bond length": {"bar": "missed, with an error in a change of 2.7% among films, against a bar of 2% and 22% for predicting no change", "least_change_taken_as_resolved": "4%"}, "mean coordination number": {"bar": "missed, with an error in a change of 13% (15% among films), against a bar of 10% and 69% for predicting no change", "least_change_taken_as_resolved": "17%"}}, "failed": {"Tauc gap, between like materials": "an error in a change of 29%, against a bar of 9% and 24% for predicting no change"}}, "atoms_in_the_cell": {"As": 20, "Sb": 34, "Se": 46}, "density_g_per_cm3": 5.181, "youngs_modulus_gpa": 22.216, "mean_coordination": 2.62, "mean_bond_length_angstrom": 2.614, "formation_energy_ev_per_atom": -0.092, "bulk_modulus_gpa": 16.296, "shear_modulus_gpa": 8.727, "failures": [], "structure_from_the_learned_potential": {"cubic_cell_side_angstrom": 14.295, "positions_angstrom": {"As": [[5.385, 4.142, 1.036], [4.546, 1.274, 7.874], [12.228, 0.103, 13.785], [8.995, 4.972, 8.774], [6.981, 6.355, 9.071], [11.346, 3.673, 0.362], [5.843, 8.17, 2.363], [9.878, 0.189, 13.034], [13.027, 9.453, 0.838], [5.69, 3.44, 8.321], [7.677, 2.728, 11.749], [8.034, 2.812, 8.089], [13.157, 2.343, 13.585], [3.864, 7.074, 11.834], [12.978, 4.835, 1.93], [13.242, 10.236, 9.024], [9.048, 8.909, 10.597], [9.542, 4.24, 11.089], [7.734, 6.916, 11.383], [7.715, 8.664, 8.519]], "Sb": [[8.522, 7.064, 3.967], [5.53, 12.42, 6.124], [12.864, 3.133, 7.383], [12.548, 6.754, 3.957], [0.92, 6.175, 8.783], [10.767, 11.154, 8.264], [13.32, 13.738, 6.961], [11.281, 6.932, 7.696], [8.246, 2.955, 5.403], [6.71, 13.364, 12.511], [8.473, 1.928, 0.517], [3.984, 0.725, 3.212], [3.978, 5.585, 6.538], [4.25, 5.999, 2.685], [0.875, 3.683, 11.519], [9.96, 11.942, 13.969], [2.466, 9.126, 10.764], [13.077, 13.205, 11.529], [3.007, 9.315, 6.945], [8.947, 5.501, 1.476], [0.962, 9.926, 13.626], [9.007, 0.67, 10.475], [0.704, 12.218, 2.793], [2.407, 3.14, 6.076], [11.764, 5.72, 12.928], [3.509, 1.634, 13.264], [4.79, 9.32, 0.207], [3.516, 12.976, 10.12], [6.028, 12.053, 3.281], [11.239, 2.172, 3.364], [0.365, 8.324, 2.678], [0.491, 2.487, 1.528], [4.27, 9.8, 3.746], [9.333, 12.591, 4.941]], "Se": [[12.585, 11.581, 1.714], [0.454, 11.89, 8.121], [11.483, 11.177, 11.956], [3.529, 7.615, 8.857], [3.238, 7.274, 14.176], [2.659, 13.373, 4.644], [5.662, 3.503, 10.748], [2.468, 4.119, 9.459], [10.958, 2.428, 10.325], [10.072, 7.246, 14.117], [11.08, 7.74, 10.191], [2.256, 0.396, 0.984], [4.191, 12.812, 12.668], [5.746, 14.125, 9.357], [13.52, 0.906, 3.305], [1.63, 1.141, 11.529], [13.946, 6.149, 0.181], [7.948, 12.313, 7.107], [6.48, 0.236, 0.498], [6.9, 5.596, 14.182], [9.669, 0.427, 2.269], [10.395, 1.432, 5.728], [5.725, 0.957, 5.795], [0.211, 1.37, 8.342], [0.196, 4.458, 5.799], [9.353, 8.598, 6.824], [0.594, 7.003, 11.213], [11.455, 11.295, 5.742], [2.843, 3.099, 3.515], [5.796, 5.282, 4.716], [2.566, 10.88, 1.194], [0.415, 10.266, 4.454], [11.341, 13.683, 8.647], [12.927, 4.842, 9.342], [13.377, 8.564, 7.279], [4.465, 10.708, 9.513], [2.429, 7.295, 5.304], [10.693, 8.392, 3.307], [2.388, 4.005, 13.651], [7.643, 11.053, 13.155], [5.474, 9.418, 6.095], [9.849, 5.06, 5.098], [8.248, 10.716, 3.455], [0.917, 12.356, 12.771], [6.881, 3.065, 2.54], [5.923, 8.413, 11.891]]}}, "structure_relaxed_by_dft": {"cubic_cell_side_angstrom": 14.376, "positions_angstrom": {"As": [[5.383, 4.146, 1.132], [4.49, 1.341, 7.91], [12.276, 0.154, 13.888], [9.132, 4.892, 8.808], [7.11, 6.316, 9.002], [11.534, 3.757, 0.432], [5.895, 8.171, 2.453], [9.962, 0.185, 13.003], [12.958, 9.759, 1.069], [5.806, 3.416, 8.313], [7.71, 2.708, 11.78], [8.146, 2.699, 8.142], [13.293, 2.376, 13.622], [4.088, 6.929, 12.012], [13.204, 5.02, 1.856], [13.242, 10.288, 8.968], [9.126, 8.871, 10.685], [9.592, 4.24, 11.183], [7.862, 6.791, 11.337], [7.816, 8.654, 8.555]], "Sb": [[8.48, 7.0, 3.983], [5.6, 12.549, 6.148], [12.802, 3.255, 7.507], [12.515, 6.785, 3.95], [0.929, 6.242, 8.759], [10.75, 11.236, 8.301], [13.283, 13.847, 6.95], [11.386, 6.982, 7.75], [8.346, 2.934, 5.423], [6.774, 13.431, 12.539], [8.542, 1.916, 0.428], [3.803, 0.712, 3.339], [3.926, 5.627, 6.641], [4.301, 5.995, 2.803], [0.872, 3.555, 11.503], [10.061, 12.033, 13.977], [2.596, 8.956, 11.037], [13.219, 13.283, 11.66], [3.232, 9.497, 7.272], [8.963, 5.441, 1.487], [0.771, 9.917, 13.825], [9.029, 0.743, 10.387], [0.804, 12.273, 2.833], [2.261, 3.19, 6.167], [11.734, 5.799, 12.999], [3.531, 1.621, 13.333], [4.824, 9.309, 0.285], [3.599, 12.899, 10.074], [6.043, 12.094, 3.292], [11.331, 2.206, 3.247], [0.256, 8.455, 2.767], [0.539, 2.531, 1.47], [4.326, 9.775, 3.881], [9.46, 12.665, 4.784]], "Se": [[12.611, 11.907, 1.976], [0.368, 11.988, 8.115], [11.583, 11.248, 11.943], [3.6, 7.59, 8.992], [3.386, 7.191, 14.325], [2.326, 13.576, 4.823], [5.716, 3.523, 10.741], [2.482, 4.19, 9.485], [11.047, 2.424, 10.411], [9.946, 7.253, 14.168], [11.256, 7.939, 10.217], [2.176, 0.402, 0.951], [4.251, 12.873, 12.646], [5.713, 14.255, 9.338], [13.615, 0.976, 3.268], [1.752, 1.064, 11.505], [13.947, 6.419, 0.049], [8.03, 12.719, 6.987], [6.54, 0.246, 0.446], [6.891, 5.582, 14.316], [9.767, 0.43, 2.2], [10.539, 1.453, 5.651], [5.557, 0.966, 5.74], [0.069, 1.446, 8.358], [0.071, 4.519, 5.837], [9.458, 8.669, 6.871], [0.551, 7.252, 11.134], [11.526, 11.403, 5.799], [2.811, 3.129, 3.609], [5.773, 5.231, 4.852], [2.641, 10.715, 1.168], [0.528, 10.351, 4.543], [11.39, 13.752, 8.724], [13.041, 4.95, 9.476], [13.416, 8.598, 7.196], [4.756, 10.723, 9.523], [2.477, 7.454, 5.51], [10.634, 8.389, 3.305], [2.426, 4.008, 13.604], [7.696, 11.143, 13.287], [5.608, 9.5, 6.176], [9.881, 5.054, 5.166], [8.221, 10.72, 3.519], [0.9, 12.341, 12.98], [6.947, 3.007, 2.537], [6.076, 8.302, 11.964]]}}, "run_times": ["melt and quench on a learned NEP in LAMMPS, and an anneal on PET-MAD-S 1.6, 6 runs (100 atoms): 1,085 to 1,165 s each on 4 vCPUs (AMD EPYC).", "r²SCAN+rVV10 relaxation in VASP, 6 runs (100 atoms): 629 to 1,639 s each on 16 vCPUs (AMD EPYC, Intel Xeon).", "r²SCAN response to a field in VASP, 4 runs (100 atoms): 1,336 to 2,463 s each on 16 vCPUs (AMD EPYC).", "r²SCAN+rVV10 force constants in VASP, 4 runs (100 atoms): 361 to 619 s each on 16 vCPUs (AMD EPYC).", "r²SCAN+rVV10 elastic constants in VASP, 6 runs (100 atoms): 469 to 1,811 s each on 16 vCPUs (AMD EPYC, Intel Xeon).", "HSE06 levels in VASP, 4 runs (100 atoms): 139 to 231 s each on 16 vCPUs (AMD EPYC).", "r²SCAN optical spectrum in VASP, 4 runs (100 atoms): 389 to 583 s each on 16 vCPUs (AMD EPYC)."]}